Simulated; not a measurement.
{"formula": "InAsSe", "space_group": "Pnma", "property": "large polarons", "method": {"name": "r²SCAN+rVV10, by Fröhlich's model and Feynman's solution of it, from the band masses, the Born charges and the vibrations at Γ, with the response to a field in r²SCAN", "program": "dft", "known_error": "In our tests on six simple semiconductors and halides, the electrons' coupling lay within 20% of the value that follows from measurements in five (listed by Devreese, arXiv:cond-mat/0004497) and was half of it in CuCl (whose measured phonon we took from memory), and holes, edges of d or f bands and compounds of Pb, Bi or Po weren't tested."}, "notes": ["Spin–orbit coupling is left out. Where an edge is made of the levels of In or As or Se, other than s levels, it can change that carrier's mass severalfold, and the other values change with the mass.", "Masses are in electron masses, at the polar phonons' energy from each band edge, and α is the Fröhlich coupling. The model leaves out short-range forces, which can trap a carrier whatever its α.", "Here k is in the reciprocal vectors of the cell that is given."], "caution": "Some of these results are doubtful; see the notes after them.", "values": {"electron_frohlich_coupling": 0.309, "electron_polaron_binding_meV": 6.9, "electron_polaron_mass_m_e": 0.21, "hole_frohlich_coupling": 0.488, "hole_polaron_binding_meV": 11, "hole_polaron_mass_m_e": 0.57, "mean_longitudinal_polar_phonon_meV": 22}, "structure": {"cell": {"a": 7.496, "b": 3.895, "c": 11.003}, "sites": [["In", "4c", 0.1605, 0.25, 0.0845], ["As", "4c", 0.0074, 0.25, 0.4242], ["Se", "4c", 0.0491, 0.25, 0.8461]], "relaxed_in": "r²SCAN+rVV10", "starting_structure": "a calculated one from the Alexandria database"}, "ground_state": {"method": "r²SCAN+rVV10", "program": "dft", "energy_above_hull_meV_per_atom": 41, "magnetic_order": "none"}, "notes_on_the_results": {"notes": ["ε∞ is 9.49 and ε₀ is 12.6, and 1/ε∞ − 1/ε₀, as a mean over directions, is 0.0257. The longitudinal polar modes that screen most lie between 18 and 30 meV.", "Electrons, at a point near k = (0, 0, 0.42): the conductivity mass is 0.20, and α uses ⟨√m⟩² = 0.23. Summed over the polar modes, α is 0.31, and with a mean phonon of 22 meV the length √(ħ/2mω) is 27.6 Å. The polaron is bound by 6.9 meV, and its mass is 0.21. With the band's anisotropy, the coupling is taken to add to the polaron's mass as α = 0.36 would in a round band. By direction and band, the masses run from about 0.12 to 0.72 or more, so one mass stands for them only roughly.", "Holes, at the zone-boundary point k = (0, 0, 0.5): the conductivity mass is 0.52, and α uses ⟨√m⟩² = 0.57, over 2 bands. Summed over the polar modes, α is 0.49, and with a mean phonon of 22 meV the length √(ħ/2mω) is 17.3 Å. The polaron is bound by 10.9 meV, and its mass is 0.57. With the band's anisotropy, the coupling is taken to add to the polaron's mass as α = 0.57 would in a round band. By direction and band, the masses run from about 0.19 to 1.3 or more, so one mass stands for them only roughly.", "The lowest vibration at Γ, at 10 cm⁻¹, is too near zero to tell whether the crystal would distort.", "With so narrow a calculated gap, ε∞ and a light band's mass can be far off, and the polarons' values with them.", "The remaining notes are on the crystal's structure and ground state.", "At its size, the gap in r²SCAN+rVV10 is typically 20 to 40% too narrow, by our tests, and can be under half the real one."]}, "run_times": {"this_property": ["r²SCAN+rVV10 finite-difference Γ-point phonons with their ground state (12 atoms, 72 k-points): 5.0 min on 4 vCPUs (AMD EPYC).", "r²SCAN DFPT permittivity and Born charges with their ground state (12 atoms, 72 k-points, 200-point k-mesh for the density and further k-points of its own for the field's response): 3.8 min on 16 vCPUs (AMD EPYC).", "r²SCAN+rVV10 single point with band energies, 5 runs (12 atoms, 72 k-points): from 10 s (bands at 1 k-point) to 33 s (bands at 56 k-points) on 4 vCPUs (AMD EPYC), summing to 96 s.", "Together these used 87 vCPU-minutes."]}}